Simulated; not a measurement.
{"formula": "ZnGaAlSe4", "space_group": "I-4", "property": "band gap", "method": {"name": "HSE06, without phonons or spin–orbit coupling, but for the values that name the coupling", "program": "dft", "known_error": "In our tests on 150 semiconductors to which it gave 1 to 4 eV, HSE06 missed the measured gap by 0.3 eV on average, and was up to about 1 eV too narrow in ionic ones."}, "notes": ["The change that spin–orbit coupling makes to the gap is from HSE06 made self-consistent with it.", "In our tests on 16 gaps under 4 eV, HSE06 with the coupling was 0.2 eV narrower than measured on average, and it can be 1 eV narrower in an ionic crystal."], "values": {"band_gap_eV": 3.0, "gap_type": "direct", "valence_top_at": "Γ", "conduction_bottom_at": "Γ", "least_direct_gap_eV": 3.0, "band_gap_with_spin_orbit_eV": 2.86, "least_direct_gap_with_spin_orbit_eV": 2.86}, "structure": {"cell": {"a": 5.566, "c": 10.94}, "sites": [["Zn", "2a", 0, 0, 0], ["Ga", "2c", 0, 0.5, 0.25], ["Al", "2b", 0, 0, 0.5], ["Se", "8g", 0.2362, 0.2539, 0.6309]], "relaxed_in": "r²SCAN", "starting_structure": "a calculated one from the Open Quantum Materials Database"}, "ground_state": {"method": "r²SCAN", "program": "dft", "energy_above_hull_meV_per_atom": 1, "band_gap_eV": 2.55, "magnetic_order": "none"}, "run_times": {"this_property": ["HSE06 single point with band energies (7 atoms, 4×4×4 k-mesh, bands at 1 k-point): 30 s on 16 vCPUs (AMD EPYC).", "r²SCAN+SOC single point with band energies (7 atoms, 32 k-points, with a search for the band edges over many further k-points): 20 s on 16 vCPUs (AMD EPYC).", "HSE06+SOC single point (7 atoms, 4×4×4 k-mesh): 92 s on 16 vCPUs (AMD EPYC).", "Together these used 38 vCPU-minutes."]}}